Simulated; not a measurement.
{"formula": "Ca2Au3ZnSn4", "space_group": "P-4m2", "property": "Mössbauer parameters", "of": {"nucleus": "197Au"}, "method": {"name": "r²SCAN", "program": "dft", "known_error": "Those of linear gold(I) were 11 to 38% too small, and those of square-planar gold(III) up to 1.9 mm/s off, most of all where the measured one is near zero."}, "notes": ["Spin–orbit coupling is left out, which can move the gradients at and beside Au and Sn. In our tests it moved some heavy elements' by next to nothing, and Bi's in Bi₂Se₃ by over half.", "The line was fitted to shifts from −1.47 to +2.45 mm/s, so one outside that range may be further off.", "The remaining notes are on the crystal's structure and ground state.", "r²SCAN puts grey tin, the reference for Sn, about 0.1 eV per atom too far below white tin, the metal (against the real difference in Mehl et al., arXiv:2010.07168). So a metal's formation energy can be about 0.1 eV too high for each Sn atom, as our fit to measured intermetallics also finds, with a wide scatter. That changes its energy above the hull only where elemental Sn is a competing phase."], "values": {"sites": {"Au1": {"isomer_shift_mm_per_s": null, "quadrupole_splitting_mm_per_s": -1.03, "Vzz_1e21_V_per_m2": -9.72, "asymmetry": 0, "Vzz_axis": "along c"}, "Au2": {"isomer_shift_mm_per_s": null, "quadrupole_splitting_mm_per_s": -1.71, "Vzz_1e21_V_per_m2": -16.1, "asymmetry": 0.04, "Vzz_axis": "along c (towards a neighbouring Sn)"}}}, "structure": {"cell": {"a": 4.434, "c": 12.031}, "sites": [["Ca", "2g", 0, 0.5, 0.2417], ["Au", "1a", 0, 0, 0], ["Au", "2g", 0, 0.5, 0.647], ["Zn", "1b", 0.5, 0.5, 0], ["Sn", "1c", 0.5, 0.5, 0.5], ["Sn", "1d", 0, 0, 0.5], ["Sn", "2g", 0, 0.5, 0.8664]], "relaxed_in": "r²SCAN", "starting_structure": "a calculated one from the Alexandria database"}, "ground_state": {"method": "r²SCAN", "program": "dft", "energy_above_hull_meV_per_atom": 55, "magnetic_order": "none"}, "notes_on_the_results": {"notes": ["The parameters are for atoms at rest. Velocities are for the γ ray of 77.3 keV. The splitting has the sign of eQVzz, for the ground level's tabulated quadrupole moment Q of +547 mb (Stone, IAEA, INDC(NDS)-0833, 2021). A site's number counts its element's sites in the structure's order.", "At Au1 the isomer shift comes out as +2.16 mm/s.", "At Au2 the isomer shift comes out as +3.19 mm/s.", "By Löwdin's projections in the DFT code, Au1's d orbitals hold 9.68 electrons, and dxy + dx²−y² − (dxz + dyz)/2 − dz² is +0.04, with z along the axis of Vzz; Au2's d orbitals hold 9.64 electrons, and dxy + dx²−y² − (dxz + dyz)/2 − dz² is +0.02, with z along the axis of Vzz. These counts move charge from anions to cations, so they compare only between sites with like neighbours, and to about 0.03 electron. A positive imbalance makes Vzz more positive, but uneven p orbitals, which aren't counted, often outweigh it.", "The isomer shift is against a source in Pt, from the density at the nucleus by a straight line that is fitted to the measured shifts of 12 sites. It misses those by nearly a fifth of their range, so the shift isn't given as a value."]}, "run_times": {"this_property": ["r²SCAN single point with electric field gradients (10 atoms, 1,690 k-points): 3.9 min on 4 vCPUs (Intel Xeon).", "r²SCAN single point with electric field gradients on a coarser k-mesh as a check (10 atoms, 784 k-points): 1.7 min on 4 vCPUs (Intel Xeon).", "r²SCAN single point (10 atoms, 384 k-points): 88 s on 4 vCPUs (Intel Xeon).", "Together these used 28 vCPU-minutes."]}}